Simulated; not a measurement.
{"subject": "In₂O₃ with F on 4.17% of the O sites (1.9×10²¹ cm⁻³)", "series": ["Dopants on 4.17% of the O sites of In₂O₃ (1.9×10²¹ cm⁻³)", "F on O in In₂O₃"], "host": {"name": "In₂O₃", "space_group": "Ia-3", "conventional_vectors_ang": {"a": [0.0, 0.0, -10.157], "b": [0.0, 10.157, 0.0], "c": [10.157, 0.0, 0.0]}, "about": "Its lattice was relaxed beforehand in our DFT code, with r²SCAN.", "conduction_edge_at": "Γ", "valence_edge_at": "0.19 of the way from Γ to H"}, "cell": {"about": "One neutral dopant in a periodic cell with the undoped lattice, so the dopants form an ordered array, all of them substitutional, with no pairs, clusters or compensating defects. It doesn't show whether so much can be dissolved, or how much of it would be active in a real sample. In particular, one neutral dopant can't form a negative DX centre by taking another's electron.", "formula": "In16O23F", "nearest_dopants_apart_ang": 8.8, "vectors_ang": [[-5.078, 5.078, 5.078], [5.078, -5.078, 5.078], [5.078, 5.078, -5.078]]}, "structure": {"method": "r²SCAN in VASP 6.6.1 (our patched build), on a k-mesh of 3×3×3, through Γ, with our own optimiser. PBEsol first relaxed 6 starts with no symmetry in a cell of 80 atoms: the dopant on its site, with its neighbours moved out or in, with a bond broken in either of two ways, and shaken. r²SCAN then relaxed the lowest few there, each with the symmetry that it nearly had, and the best once more with no symmetry and a bond stretched. The lowest, and up to three others that might be lower at this concentration, were then relaxed in this cell. A form with less symmetry is taken only if it's lower by about 0.03 eV. In r²SCAN, a dopant whose valence differs from the replaced atom's began with a moment, and unless one is given lost it, or was lower without it. A hybrid's own relaxation, which wasn't run, might trap a carrier that this leaves free.", "site": "O site, beside 4 In", "point_group": "1", "keeps_the_site's_symmetry": true, "dopant's_move_ang": 0.11, "bonds_ang": ["In 2.218", "In 2.293", "In 2.342", "In 2.443"], "the_replaced_atom's_bonds_ang": ["In 2.135", "In 2.183", "In 2.205", "In 2.228"], "atoms_near_the_dopant_ang": ["F 0.000 0.000 0.000", "In -0.953 1.094 1.678", "In -0.920 -1.588 -1.376", "In 1.735 0.746 -1.384", "In 1.358 -1.568 1.291", "O 0.460 -0.529 -2.652", "O 0.522 -0.157 2.708", "O 2.750 -0.501 0.112", "O -1.843 2.128 0.072", "O 0.520 -2.774 -0.306", "O 0.539 2.242 -2.261", "O -2.311 -0.186 -2.251", "O -2.237 -0.517 2.361", "O -2.234 -2.459 0.114", "O 0.425 2.622 2.374", "O 2.768 2.254 -0.333", "In -0.885 1.022 -3.482", "O 0.089 -2.940 2.461", "In -3.426 1.353 -1.267", "In -0.886 3.579 -1.276", "In -0.885 -1.492 3.780", "O 3.245 -0.090 -2.657"]}, "lattice_strain": {"method": "r²SCAN in VASP 6.6.1 (our patched build): the doped cell's stress, less the undoped cell's and corrected for the plane waves' cutoff and the forces left on its atoms, over the host's stiffness. This is the strain that would free the cell, to first order, averaged over the dopant's orientations. It includes the free carriers' own effect. The bands below are at the undoped lattice, and the gap's further change is the undoped host's under this strain, in r²SCAN.", "known_error": "Against measured lattices, for 17 dopants in Si, Ge, diamond, GaAs, GaSb and two oxides, the median error in the strain over the dopants' density was 0.25 Å³, or 9%, with every sign right, which passed our check. In those oxides, Nb's in SrTiO₃ was 1% too large, and Sn's in In₂O₃ 37% too small. It has no layered host.", "mean_linear_strain_percent": 0.428, "linear_strain_over_the_dopants'_density_ang3": 2.24, "gap's_further_change_eV": -0.073}, "bands": {"method": "Each method is a self-consistent run in VASP 6.6.1 (our patched build) on the structure above, with a Gaussian smearing of 0.08 eV and no spin–orbit coupling. Our own script unfolds its orbitals by projecting them on the host's Bloch states. A doped cell's band edge is where most of the weight of the host's edge state has gone, so the dopant's own states may lie in the gap beyond it. Where the dopant splits degenerate states, an edge or valley is the mean of those that fold onto one k-point of the cell. Changes are from the same cell with no dopant, and an edge's own shift is against the mean potential at the cores of the host's atoms beyond the dopant's neighbours. A share on an atom is that of the weight within all the atoms' spheres. Carriers count as free where over half of their orbital (or 35%, if that gives a whole number of them) lies on the host's few states nearest the edge, or nearly all on its nearest dozen, and the edge itself holds some. Two filled orbitals that share one such state evenly count as one. The plane waves reach 430 eV, with the PAW files F, In_d_GW and O_GW. The undoped host's Fermi surface for that many carriers comes from fine k-meshes of its primitive cell, in the same method, at 0 K, and gives the rigid bands' values. The unfolded band's shift and slope at one pair of k-points then give the values with the dopant, and those with the same carriers in a uniform background in its place. Those points lie away from the array's Bragg planes, on HSE06's surface for the nearest of 0.5, 1, 2 or 3 carriers in the cell. An ordered array also slows an orbital just by mixing in the host's states that it folds nearby, as a random alloy wouldn't. So the slope is divided by that which the same mixture of up to 14 of the nearest would have in the rigid bands. The Fermi level and the edges keep the array's repulsion between those states, except among nearly level ones, whose mean is taken. The optical mass is ne²/ε₀ωp², with ωp unscreened, so a measured plasma edge lies lower by about √ε∞. It has no enhancement by phonons. None of these functionals has the carriers' dynamical screening, which narrows a real doped crystal's gap, and only the hybrid has part of their exchange. The absorption edge is the lowest vertical transition that the carriers don't block, whether or not it's allowed, with no excitons or band tails. The band that holds no carriers is taken to shift as its edge does.", "known_error": "The masses missed our check against measured plasma energies: for 10 pairs of host and dopant, HSE06's median error was 32%, and the meta-GGAs' 19 to 34%. In HSE06, Mo in In₂O₃ got no mass, and counts as a miss. P in Ge was within 1%, Sn in In₂O₃ about 10% too light, C in GaAs 45% too heavy, and Nb in SrTiO₃ 65% too light. Two labs' masses for Al in ZnO themselves differ by a factor of 1.8. The rise of the absorption edge, or of the Fermi level over the valence edge, missed our check: for 10 donors in oxides and GaN, HSE06's was always above the measured one, by a median of 0.24 eV, or 82%, and the meta-GGAs' by 0.23 to 0.29 eV. It had the right order in 39 of the 41 pairs of one lab's samples that differ by over 0.05 eV. The gap's narrowing by carriers missed our check: for Si in β-Ga₂O₃ and Zn in GaAs, HSE06 gave only about 12% of that inferred from measurements, and the meta-GGAs about 5%. In our tests on F in ZnO and Al in Si, a cutoff of 620 eV with finer grids moved the meta-GGAs' change of gap, Fermi level and mass by at most 1%. For Al in 54 atoms of Si, a finer k-mesh moved HSE06's by 3%, 1% and under 1%. The array's shape matters. For 147 dopants in two shapes of cell, scaled to one concentration, r²SCAN's change of gap differed by a median of 0.012 eV (28% of it), and for one in ten by over 0.04 eV, or more than its own size. Between two shapes of cell, for 120 donors and acceptors in r²SCAN, the dopant's effect on the Fermi level differed by a median of 0.006 eV (2% of its depth), and for one in ten by over 0.04 eV (9%). Its effect on the mass differed by under 4% of the mass for nine in ten. ", "HSE06, a screened hybrid": {"k_mesh": "2×2×2, shifted off Γ", "spin": "It was run without spin.", "outcome": "Each dopant gives 1 free electron to the host's conduction band, or 1.9×10²¹ cm⁻³.", "undoped_gap_eV": 2.587, "gap_change_eV": -0.243, "conduction_edge": {"shift_eV": -0.293, "weight_kept_percent": 99, "on_the_dopant_percent": 0.7}, "valence_edge": {"shift_eV": -0.05, "weight_kept_percent": 96, "on_the_dopant_percent": 0.1, "split_between": [{"shift_eV": -0.099, "weight_percent": 35}, {"shift_eV": -0.02, "weight_percent": 60}]}, "free_electrons": {"with_the_dopant": {"fermi_level_above_the_conduction_edge_eV": 1.759, "fermi_level_above_the_valence_edge_eV": 4.103, "absorption_edge's_rise_eV": 1.537, "optical_mass_in_electron_masses": 0.429, "unscreened_plasma_energy_eV": 2.48}, "undoped_in_a_uniform_background": {"gap_change_eV": -0.203, "fermi_level_above_the_conduction_edge_eV": 1.774, "absorption_edge's_rise_eV": 1.592, "optical_mass_in_electron_masses": 0.427, "unscreened_plasma_energy_eV": 2.48}, "undoped_with_rigid_bands": {"fermi_level_above_the_conduction_edge_eV": 1.708, "absorption_edge's_rise_eV": 1.73, "optical_mass_in_electron_masses": 0.44, "unscreened_plasma_energy_eV": 2.45, "states_at_the_fermi_level_per_eV_cm3": 2.3e+21}}, "band_at_the_fermi_surface": {"slope_over_the_undoped_band's": 1.02, "with_only_the_seven_nearest_put_down_to_the_array": 1.02, "with_the_array's_own_slowing": 1.02, "weight_kept_percent": 98, "on_the_dopant_percent": 1.0, "mostly_in_its_shell": "s", "on_the_replaced_atom_when_undoped_percent": 2.0}}, "r²SCAN, a meta-GGA": {"k_mesh": "5×5×5, through Γ", "spin": "It was run without spin.", "outcome": "Each dopant gives 1 free electron to the host's conduction band, or 1.9×10²¹ cm⁻³.", "undoped_gap_eV": 1.647, "gap_change_eV": -0.086, "conduction_edge": {"shift_eV": -0.137, "weight_kept_percent": 99, "on_the_dopant_percent": 0.7}, "valence_edge": {"shift_eV": -0.05, "weight_kept_percent": 96, "on_the_dopant_percent": 0.1, "split_between": [{"shift_eV": -0.098, "weight_percent": 35}, {"shift_eV": -0.021, "weight_percent": 60}]}, "free_electrons": {"with_the_dopant": {"fermi_level_above_the_conduction_edge_eV": 1.688, "fermi_level_above_the_valence_edge_eV": 3.249, "absorption_edge's_rise_eV": 1.624, "optical_mass_in_electron_masses": 0.464, "unscreened_plasma_energy_eV": 2.38}, "undoped_in_a_uniform_background": {"gap_change_eV": -0.041, "fermi_level_above_the_conduction_edge_eV": 1.702, "absorption_edge's_rise_eV": 1.682, "optical_mass_in_electron_masses": 0.462, "unscreened_plasma_energy_eV": 2.39}, "undoped_with_rigid_bands": {"fermi_level_above_the_conduction_edge_eV": 1.691, "absorption_edge's_rise_eV": 1.713, "optical_mass_in_electron_masses": 0.462, "unscreened_plasma_energy_eV": 2.39, "states_at_the_fermi_level_per_eV_cm3": 2.4e+21}, "rigid_bands'_change_with_spin_orbit_coupling": {"fermi_level's_depth_eV": -0.002, "optical_mass_percent": 0}}, "band_at_the_fermi_surface": {"slope_over_the_undoped_band's": 1.0, "with_only_the_seven_nearest_put_down_to_the_array": 1.0, "with_the_array's_own_slowing": 0.99, "weight_kept_percent": 98, "on_the_dopant_percent": 1.0, "mostly_in_its_shell": "p", "on_the_replaced_atom_when_undoped_percent": 1.9}}, "TASK, a meta-GGA made for band gaps": {"k_mesh": "5×5×5, through Γ", "spin": "It was run without spin.", "outcome": "Each dopant gives 1 free electron to the host's conduction band, or 1.9×10²¹ cm⁻³.", "undoped_gap_eV": 2.665, "gap_change_eV": -0.133, "conduction_edge": {"shift_eV": -0.186, "weight_kept_percent": 99, "on_the_dopant_percent": 0.7}, "valence_edge": {"shift_eV": -0.053, "weight_kept_percent": 96, "on_the_dopant_percent": 0.1, "split_between": [{"shift_eV": -0.101, "weight_percent": 36}, {"shift_eV": -0.021, "weight_percent": 59}]}, "free_electrons": {"with_the_dopant": {"fermi_level_above_the_conduction_edge_eV": 1.596, "fermi_level_above_the_valence_edge_eV": 4.128, "absorption_edge's_rise_eV": 1.488, "optical_mass_in_electron_masses": 0.46, "unscreened_plasma_energy_eV": 2.39}, "undoped_in_a_uniform_background": {"gap_change_eV": -0.098, "fermi_level_above_the_conduction_edge_eV": 1.611, "absorption_edge's_rise_eV": 1.538, "optical_mass_in_electron_masses": 0.458, "unscreened_plasma_energy_eV": 2.4}, "undoped_with_rigid_bands": {"fermi_level_above_the_conduction_edge_eV": 1.593, "absorption_edge's_rise_eV": 1.618, "optical_mass_in_electron_masses": 0.46, "unscreened_plasma_energy_eV": 2.39, "states_at_the_fermi_level_per_eV_cm3": 2.4e+21}}, "band_at_the_fermi_surface": {"slope_over_the_undoped_band's": 1.0, "with_only_the_seven_nearest_put_down_to_the_array": 1.0, "with_the_array's_own_slowing": 1.0, "weight_kept_percent": 99, "on_the_dopant_percent": 0.9, "mostly_in_its_shell": "s", "on_the_replaced_atom_when_undoped_percent": 1.9}}, "LAK, a meta-GGA made for gaps and bonding": {"k_mesh": "5×5×5, through Γ", "spin": "It was run without spin.", "outcome": "Each dopant gives 1 free electron to the host's conduction band, or 1.9×10²¹ cm⁻³.", "undoped_gap_eV": 1.915, "gap_change_eV": -0.076, "conduction_edge": {"shift_eV": -0.126, "weight_kept_percent": 99, "on_the_dopant_percent": 0.7}, "valence_edge": {"shift_eV": -0.05, "weight_kept_percent": 96, "on_the_dopant_percent": 0.1, "split_between": [{"shift_eV": -0.097, "weight_percent": 36}, {"shift_eV": -0.02, "weight_percent": 59}]}, "free_electrons": {"with_the_dopant": {"fermi_level_above_the_conduction_edge_eV": 1.647, "fermi_level_above_the_valence_edge_eV": 3.487, "absorption_edge's_rise_eV": 1.591, "optical_mass_in_electron_masses": 0.463, "unscreened_plasma_energy_eV": 2.38}, "undoped_in_a_uniform_background": {"gap_change_eV": -0.014, "fermi_level_above_the_conduction_edge_eV": 1.66, "absorption_edge's_rise_eV": 1.665, "optical_mass_in_electron_masses": 0.461, "unscreened_plasma_energy_eV": 2.39}, "undoped_with_rigid_bands": {"fermi_level_above_the_conduction_edge_eV": 1.654, "absorption_edge's_rise_eV": 1.674, "optical_mass_in_electron_masses": 0.462, "unscreened_plasma_energy_eV": 2.39, "states_at_the_fermi_level_per_eV_cm3": 2.4e+21}}, "band_at_the_fermi_surface": {"slope_over_the_undoped_band's": 1.0, "with_only_the_seven_nearest_put_down_to_the_array": 1.0, "with_the_array's_own_slowing": 0.99, "weight_kept_percent": 98, "on_the_dopant_percent": 1.0, "mostly_in_its_shell": "s", "on_the_replaced_atom_when_undoped_percent": 1.9}}, "agreement": "The methods agree on the number of free carriers. At the undoped lattice the gap narrows in HSE06, r²SCAN, TASK and LAK. Against the rigid bands', the optical mass changes by no more than 8% in HSE06, r²SCAN, TASK and LAK."}, "run_times": ["PBEsol relaxation of a doped cell in VASP, 6 runs (80 atoms): 318 to 1,190 s each on 8 vCPUs (AMD EPYC, Intel Xeon).", "r²SCAN relaxation of a doped cell in VASP, 4 runs (80 atoms): 1,359 to 6,589 s each on 32 vCPUs (AMD EPYC, Intel Xeon).", "r²SCAN relaxation of a doped cell in VASP (40 atoms): 1,906 s on 16 vCPUs (AMD EPYC).", "r²SCAN bands of the doped cell in VASP (40 atoms): 2,243 s on 32 vCPUs (AMD EPYC).", "r²SCAN stress of the doped cell in VASP (40 atoms): 2,203 s on 32 vCPUs (AMD EPYC).", "r²SCAN stress of the undoped cell in VASP (40 atoms): 1,062 s on 16 vCPUs (AMD EPYC).", "r²SCAN bands of the undoped cell in VASP (40 atoms): 1,130 s on 16 vCPUs (AMD EPYC).", "r²SCAN bands of the undoped cell with carriers in a uniform background in VASP (40 atoms): 519 s on 16 vCPUs (AMD EPYC).", "TASK bands of the doped cell in VASP (40 atoms): 2,638 s on 32 vCPUs (AMD EPYC).", "TASK bands of the undoped cell in VASP (40 atoms): 788 s on 16 vCPUs (AMD EPYC).", "TASK bands of the undoped cell with carriers in a uniform background in VASP (40 atoms): 1,267 s on 16 vCPUs (Intel Xeon).", "LAK bands of the doped cell in VASP (40 atoms): 2,450 s on 32 vCPUs (AMD EPYC).", "LAK bands of the undoped cell in VASP (40 atoms): 787 s on 16 vCPUs (AMD EPYC).", "LAK bands of the undoped cell with carriers in a uniform background in VASP (40 atoms): 1,095 s on 16 vCPUs (AMD EPYC).", "HSE06 bands of the doped cell in VASP (40 atoms): 2,504 s on 32 vCPUs (AMD EPYC).", "HSE06 bands of the undoped cell in VASP (40 atoms): 1,181 s on 32 vCPUs (AMD EPYC).", "HSE06 bands of the undoped cell with carriers in a uniform background in VASP (40 atoms): 1,150 s on 32 vCPUs (AMD EPYC)."]}